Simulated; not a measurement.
{"material": "TiCu on O-terminated diamond(110)", "family": "contacts to diamond", "design": {"semiconductor": "diamond", "face": "(110)", "contact": "TiCu", "termination": "O"}, "name": "TiCu on O-terminated diamond(110)", "semiconductor": "diamond", "semiconductor_face": "(110)", "contact": "TiCu", "contact_structure": "relaxed from COD 1524654", "contact_space_group": "P4/nmm", "spin": "none, so any magnetic order is left out", "terminating_element": "O", "segregated_element": null, "method": "Periodic cells of alternating semiconductor and contact, each with two interfaces and its own orientation of the contact, which takes the strain. The learned potential PET-MAD chose each cell's endings and arrangement. Our DFT code then relaxed all but the semiconductor's middle in r²SCAN (PAW, 480 eV). A barrier joins r²SCAN's Fermi level to the bulk's HSE06 band edges through the electrostatic potential in that middle, with spin–orbit coupling in the valence edge. It and the interface energy are means of the cell's two interfaces. The interface energy is against the bulk semiconductor and the strained contact, whose strain energy is the learned potential's, at the chemical potentials given, which are in the middle of any range that is left free, and against the pure element for any added atoms. That with no reservoir has each cell at the potentials that favour it least, of those that the two crystals allow. A relaxation has settled once its forces are under 0.12 eV/Å and the next step promises under 0.03 eV, or once they are under 0.35 eV/Å and two steps have gained under 0.03 eV.", "check_against_measurements": {"summary": "This method failed its comparison with measurements on such contacts. Against published hole barriers of 38 contacts on bare or terminated diamond, it was 0.62 eV off (root mean square), and 0.31 eV too high on average. The difference between two contacts or terminations was 0.66 eV off, which ties with the 0.67 eV of predicting none. Compounds and interface energies are unchecked. That comparison came before terminated faces were made to keep their order, and a rerun of most of those cases was no better. The calculated gap is 5.30 eV, against a measured 5.47 (as quoted by Baumann and Nemanich, Journal of Applied Physics 83, 2072, 1998). So these values are this method's, and aren't known to be a real contact's.", "properties": {}}, "notes": ["with one cell, the barrier is that of the arrangement found, and another search could give a different one", "the interface energy includes the added atoms' binding, against their own gas or crystal, so it can be negative", "every interface is clean and at 0 K; the search lets the outer 3 to 4 Å of each crystal mix, which for a reactive metal can take up most or all of the contact, as that may be only 11 Å thick", "the search is short and can miss the lowest arrangement, and the barriers have no image lowering or band bending", "the k-mesh is shifted to leave out the zone's centre, so states at a band's very edge aren't sampled; a negative barrier means that the Fermi level lies in the band, and its size is rough", "VASP supplied the band edges' small steps from the k-mesh to the true extrema, and the spin–orbit shift", "each face has one terminating atom for each of its outer atoms, and the search favoured arrangements that keep that layer on it under the contact"], "electron_barrier_eV": 2.91, "hole_barrier_eV": 2.38, "hse06_band_gap_eV": 5.3, "interface_energy_J_per_m2": -4.57, "interface_energy_with_no_reservoir_J_per_m2": -4.57, "values_are": "means over the cells", "cells_without_a_result": 0, "barrier_standard_error_eV": 0.52, "barrier_standard_error_is": "from the 0.52 eV by which such a contact's cells usually scatter", "chemical_potentials_against_the_elements_eV": {"C": 0.0, "Ti": -0.15, "Cu": -0.15}, "cells": [{"contact_face": "(001)", "contact_strains_percent": [-0.5, -6.2], "area_angstrom2": 53.8, "formula": "C180Cu36O24Ti36", "electron_barrier_eV": 2.91, "hole_barrier_eV": 2.38, "interface_energy_J_per_m2": -4.57, "rough_electron_barriers_at_the_semiconductors_upper_and_lower_faces_from_the_field_in_its_middle_eV": [2.74, 3.08], "k_mesh": [6, 2, 1], "largest_force_eV_per_angstrom": 0.336, "relaxation_settled": true, "thickest_mixed_layer_angstrom": 0.0, "contact_atoms": 72, "contact_atoms_over_3.6_angstrom_from_the_semiconductors": 60, "structure_from_the_learned_potential": {"lattice_angstrom": [[2.518, 3.561, 0.0], [-10.071, 7.121, 0.0], [-0.595, -1.014, 39.731]], "species": ["Cu", "Cu", "Cu", "Cu", "Cu", "Cu", "Cu", "Cu", "Cu", "Cu", "Cu", "Cu", "Ti", "Ti", "Ti", "Ti", "Ti", "Ti", "O", "O", "O", "O", "O", "O", "O", "O", "O", "O", "O", "O", "C", "C", "C", "C", "C", "C", "C", "C", "C", "C", "C", "C", "C", "C", "C", "C", "C", "C", "C", "C", "C", "C", "C", "C", "C", "C", "C", "C", "C", "C", "C", "C", "C", "C", "C", "C", "C", "C", "C", "C", "C", "C", "C", "C", "C", "C", "C", "C", "C", "C", "C", "C", "C", "C", "C", "C", "C", "C", "C", "C", "C", "C", "C", "C", "C", "C", "C", "C", "C", "C", "C", "C", "C", "C", "C", "C", "C", "C", "C", "C", "C", "C", "C", "C", "C", "C", "C", "C", "C", "C", "C", "C", "C", "C", "C", "C", "C", "C", "C", "C", "C", "C", "C", "C", "C", "C", "C", "C", "C", "C", "C", "C", "C", "C", "C", "C", "C", "C", "C", "C", "C", "C", "C", "C", "C", "C", "C", "C", "C", "C", "C", "C", "C", "C", "C", "C", "C", "C", "C", "C", "C", "C", "C", "C", "C", "C", "C", "C", "C", "C", "C", "C", "C", "C", "C", "C", "C", "C", "C", "C", "C", "C", "C", "C", "C", "C", "C", "C", "C", "C", "C", "C", "C", "C", "C", "C", "C", "C", "C", "C", "O", "O", "O", "O", "O", "O", "O", "O", "O", "O", "O", "O", "Ti", "Ti", "Ti", "Ti", "Ti", "Ti", "Cu", "Cu", "Cu", "Cu", "Cu", "Cu", "Cu", "Cu", "Cu", "Cu", "Cu", "Cu", "Ti", "Ti", "Ti", "Ti", "Ti", "Ti", "Ti", "Ti", "Ti", "Ti", "Ti", "Ti", "Cu", "Cu", "Cu", "Cu", "Cu", "Cu", "Cu", "Cu", "Cu", "Cu", "Cu", "Cu", "Ti", "Ti", "Ti", "Ti", "Ti", "Ti", "Ti", "Ti", "Ti", "Ti", "Ti", "Ti"], "cartesian_positions_angstrom": [[-5.971, 7.073, -13.688], [0.852, 2.515, -13.68], [-5.418, 4.296, -13.644], [-8.841, 6.652, -13.665], [-2.287, 1.603, -13.639], [-2.498, 4.9, -13.622], [-7.533, 8.411, -12.429], [-1.055, 3.365, -12.405], [-3.696, 3.093, -12.389], [-7.269, 5.311, -12.388], [-4.18, 6.122, -12.374], [-0.421, 0.759, -12.357], [0.915, 2.43, -10.842], [-5.418, 4.275, -10.742], [-5.993, 7.211, -10.708], [-2.527, 4.9, -10.689], [-8.894, 6.621, -10.621], [-2.213, 1.67, -10.536], [-2.388, 3.316, -9.626], [0.086, 3.382, -9.549], [-3.966, 4.825, -9.516], [-8.915, 8.327, -9.516], [-7.437, 6.717, -9.47], [-2.699, 6.557, -9.439], [-6.215, 8.549, -9.431], [-6.338, 4.925, -9.367], [-7.708, 10.134, -9.343], [-5.04, 6.632, -9.328], [-1.156, 5.146, -9.289], [-1.109, 1.609, -9.135], [-2.49, 3.606, -8.228], [-3.824, 4.369, -8.205], [-8.828, 7.966, -8.173], [-7.524, 7.182, -8.162], [0.026, 3.627, -8.155], [-2.558, 7.072, -8.144], [-6.28, 8.046, -8.125], [-1.234, 4.458, -8.11], [-3.782, 7.982, -8.1], [2.493, 3.56, -8.088], [-5.046, 7.162, -8.087], [-1.227, 0.887, -8.021], [-3.797, 5.33, -6.957], [0.006, 2.662, -6.938], [-2.512, 2.661, -6.952], [1.254, 1.793, -6.948], [-7.542, 6.236, -6.933], [-2.533, 6.185, -6.932], [-6.287, 8.939, -6.918], [-1.254, 5.352, -6.906], [-6.291, 5.357, -6.913], [-7.556, 9.775, -6.9], [-5.042, 6.221, -6.908], [-1.252, 1.8, -6.863], [-3.793, 4.443, -5.688], [-2.527, 3.571, -5.688], [-7.546, 7.135, -5.672], [-2.531, 7.114, -5.677], [0.002, 3.573, -5.666], [-6.29, 8.019, -5.663], [-8.81, 8.009, -5.676], [-1.26, 4.455, -5.659], [-3.78, 8.014, -5.656], [-5.034, 7.124, -5.653], [2.514, 3.567, -5.65], [1.256, 4.461, -5.628], [-3.78, 5.34, -4.414], [-2.522, 2.673, -4.414], [1.257, 1.781, -4.409], [-2.523, 6.226, -4.416], [-7.554, 6.233, -4.413], [-1.26, 5.343, -4.402], [-5.037, 6.228, -4.402], [-6.297, 5.346, -4.4], [-6.295, 8.908, -4.406], [-0.001, 2.669, -4.412], [-7.556, 9.794, -4.404], [-1.264, 1.786, -4.391], [-7.553, 7.121, -3.147], [-6.294, 8.011, -3.147], [-2.518, 7.121, -3.147], [-3.777, 4.451, -3.147], [-5.036, 7.121, -3.147], [-3.777, 8.011, -3.147], [-2.518, 3.561, -3.147], [-1.259, 4.451, -3.147], [-7.553, 10.682, -3.147], [-8.812, 8.011, -3.147], [0.0, 3.561, -3.147], [-1.259, 0.89, -3.147], [-6.294, 8.902, -1.888], [-7.553, 6.231, -1.888], [-3.777, 5.341, -1.888], [-2.518, 6.231, -1.888], [-6.294, 5.341, -1.888], [-5.036, 6.231, -1.888], [-1.259, 5.341, -1.888], [-2.518, 2.67, -1.888], [-8.812, 8.902, -1.888], [-7.553, 9.792, -1.888], [-1.259, 1.78, -1.888], [0.0, 2.67, -1.888], [-7.553, 7.121, -0.629], [-6.294, 8.011, -0.629], [-2.518, 7.121, -0.629], [-3.777, 4.451, -0.629], [-5.036, 7.121, -0.629], [-3.777, 8.011, -0.629], [-2.518, 3.561, -0.629], [-1.259, 4.451, -0.629], [-7.553, 10.682, -0.629], [-8.812, 8.011, -0.629], [0.0, 3.561, -0.629], [1.259, 4.451, -0.629], [-6.294, 8.902, 0.629], [-7.553, 6.231, 0.629], [-3.777, 5.341, 0.629], [-2.518, 6.231, 0.629], [-6.294, 5.341, 0.629], [-5.036, 6.231, 0.629], [-1.259, 5.341, 0.629], [-2.518, 2.67, 0.629], [-8.812, 8.902, 0.629], [-7.553, 9.792, 0.629], [-1.259, 1.78, 0.629], [0.0, 2.67, 0.629], [-7.553, 7.121, 1.888], [-6.294, 8.011, 1.888], [-2.518, 7.121, 1.888], [-3.777, 4.451, 1.888], [-5.036, 7.121, 1.888], [-3.777, 8.011, 1.888], [-2.518, 3.561, 1.888], [-1.259, 4.451, 1.888], [-7.553, 10.682, 1.888], [-8.812, 8.011, 1.888], [0.0, 3.561, 1.888], [1.259, 4.451, 1.888], [-6.294, 8.902, 3.147], [-7.553, 6.231, 3.147], [-3.777, 5.341, 3.147], [-2.518, 6.231, 3.147], [-6.294, 5.341, 3.147], [-5.036, 6.231, 3.147], [-1.259, 5.341, 3.147], [-2.518, 2.67, 3.147], [-8.812, 8.902, 3.147], [-7.553, 9.792, 3.147], [-1.259, 1.78, 3.147], [0.0, 2.67, 3.147], [-1.251, 4.455, 4.396], [-5.034, 7.12, 4.401], [-6.296, 8.003, 4.412], [2.506, 3.55, 4.406], [0.003, 3.558, 4.408], [1.254, 4.449, 4.407], [-7.558, 7.118, 4.403], [-3.77, 4.454, 4.402], [-5.03, 3.567, 4.412], [-8.823, 7.995, 4.398], [-2.509, 3.57, 4.406], [-6.293, 4.449, 4.4], [-1.244, 5.351, 5.651], [-7.572, 9.772, 5.658], [-5.035, 6.229, 5.658], [-6.319, 8.881, 5.678], [-7.573, 6.202, 5.655], [-0.004, 2.663, 5.667], [-6.297, 5.332, 5.657], [-3.762, 5.354, 5.661], [-2.503, 2.682, 5.665], [-1.259, 1.774, 5.677], [1.243, 1.758, 5.662], [-2.501, 6.244, 5.671], [-1.249, 4.479, 6.897], [2.512, 3.534, 6.909], [-3.775, 7.994, 6.905], [-0.002, 3.561, 6.917], [-5.049, 7.118, 6.913], [-7.598, 7.055, 6.926], [-2.5, 3.59, 6.932], [-8.828, 7.982, 6.934], [-3.747, 4.496, 6.925], [1.255, 4.436, 6.936], [-6.341, 7.952, 6.941], [-5.002, 3.592, 6.94], [-6.306, 5.315, 8.12], [-1.218, 5.4, 8.126], [-5.046, 6.234, 8.132], [-7.581, 9.746, 8.149], [0.0, 2.65, 8.177], [-3.724, 5.428, 8.179], [-7.622, 6.129, 8.197], [1.238, 1.766, 8.205], [-1.26, 1.806, 8.203], [-2.483, 2.704, 8.211], [-2.457, 6.296, 8.223], [-6.361, 8.816, 8.22], [-1.177, 4.501, 9.297], [2.469, 3.549, 9.324], [-0.006, 3.581, 9.363], [1.251, 4.41, 9.406], [-3.629, 4.566, 9.401], [-7.724, 6.987, 9.422], [-8.888, 7.938, 9.433], [-5.988, 4.665, 9.441], [-2.421, 3.7, 9.442], [-5.366, 6.868, 9.461], [-4.843, 3.731, 9.508], [-6.507, 7.802, 9.524], [-4.428, 7.562, 10.166], [-5.686, 5.753, 10.27], [-1.044, 5.26, 10.392], [-7.591, 9.957, 10.455], [-3.566, 5.319, 10.562], [-7.835, 6.271, 10.616], [-0.089, 3.038, 10.63], [-1.252, 1.199, 10.768], [-8.925, 8.321, 10.811], [-2.373, 3.455, 10.848], [-6.523, 8.032, 10.928], [-4.856, 3.506, 10.93], [1.361, 3.097, 11.816], [-2.112, 5.356, 11.827], [-1.451, 2.501, 12.078], [-8.023, 7.416, 12.109], [-5.102, 8.272, 12.115], [-4.791, 4.99, 12.154], [-0.257, 4.402, 13.618], [-3.574, 6.761, 13.69], [-6.924, 9.254, 13.69], [0.145, 1.237, 13.704], [-6.241, 6.452, 13.711], [-3.31, 3.514, 13.715], [-5.078, 8.222, 14.942], [1.324, 3.093, 14.949], [-2.053, 5.36, 14.946], [-1.439, 2.603, 14.96], [-4.818, 4.954, 14.993], [-8.112, 7.39, 14.998], [0.178, 1.373, 16.528], [-6.909, 9.168, 16.519], [-3.192, 3.706, 16.534], [-0.239, 4.364, 16.527], [-6.432, 6.256, 16.55], [-3.57, 6.761, 16.517], [-8.171, 7.378, 18.328], [-5.213, 8.0, 18.331], [-1.493, 2.568, 18.332], [1.45, 3.178, 18.33], [-4.819, 4.981, 18.326], [-1.92, 5.531, 18.332], [0.2, 1.401, 19.858], [-6.911, 9.158, 19.858], [-3.173, 3.759, 19.855], [-0.241, 4.344, 19.855], [-6.472, 6.212, 19.85], [-3.564, 6.774, 19.853], [-8.168, 7.369, 21.177], [-5.227, 7.976, 21.176], [-1.502, 2.562, 21.17], [1.458, 3.191, 21.176], [-4.819, 4.995, 21.172], [-1.909, 5.554, 21.166], [0.202, 1.416, 22.698], [-6.918, 9.143, 22.702], [-3.155, 3.785, 22.694], [-0.246, 4.352, 22.692], [-6.498, 6.17, 22.706], [-3.555, 6.769, 22.701], [-8.175, 7.37, 24.501], [-5.257, 7.922, 24.509], [-1.53, 2.544, 24.498], [1.459, 3.221, 24.494], [-4.798, 4.999, 24.504], [-1.875, 5.58, 24.515]]}, "structure_relaxed_in_r2scan": {"lattice_angstrom": [[2.518, 3.561, 0.0], [-10.071, 7.121, 0.0], [-0.582, -1.226, 39.855]], "species": ["Cu", "Cu", "Cu", "Cu", "Cu", "Cu", "Cu", "Cu", "Cu", "Cu", "Cu", "Cu", "Ti", "Ti", "Ti", "Ti", "Ti", "Ti", "O", "O", "O", "O", "O", "O", "O", "O", "O", "O", "O", "O", "C", "C", "C", "C", "C", "C", "C", "C", "C", "C", "C", "C", "C", "C", "C", "C", "C", "C", "C", "C", "C", "C", "C", "C", "C", "C", "C", "C", "C", "C", "C", "C", "C", "C", "C", "C", "C", "C", "C", "C", "C", "C", "C", "C", "C", "C", "C", "C", "C", "C", "C", "C", "C", "C", "C", "C", "C", "C", "C", "C", "C", "C", "C", "C", "C", "C", "C", "C", "C", "C", "C", "C", "C", "C", "C", "C", "C", "C", "C", "C", "C", "C", "C", "C", "C", "C", "C", "C", "C", "C", "C", "C", "C", "C", "C", "C", "C", "C", "C", "C", "C", "C", "C", "C", "C", "C", "C", "C", "C", "C", "C", "C", "C", "C", "C", "C", "C", "C", "C", "C", "C", "C", "C", "C", "C", "C", "C", "C", "C", "C", "C", "C", "C", "C", "C", "C", "C", "C", "C", "C", "C", "C", "C", "C", "C", "C", "C", "C", "C", "C", "C", "C", "C", "C", "C", "C", "C", "C", "C", "C", "C", "C", "C", "C", "C", "C", "C", "C", "C", "C", "C", "C", "C", "C", "C", "C", "C", "C", "C", "C", "O", "O", "O", "O", "O", "O", "O", "O", "O", "O", "O", "O", "Ti", "Ti", "Ti", "Ti", "Ti", "Ti", "Cu", "Cu", "Cu", "Cu", "Cu", "Cu", "Cu", "Cu", "Cu", "Cu", "Cu", "Cu", "Ti", "Ti", "Ti", "Ti", "Ti", "Ti", "Ti", "Ti", "Ti", "Ti", "Ti", "Ti", "Cu", "Cu", "Cu", "Cu", "Cu", "Cu", "Cu", "Cu", "Cu", "Cu", "Cu", "Cu", "Ti", "Ti", "Ti", "Ti", "Ti", "Ti", "Ti", "Ti", "Ti", "Ti", "Ti", "Ti"], "cartesian_positions_angstrom": [[-5.85, 7.385, -13.753], [0.818, 2.718, -13.728], [-5.354, 4.576, -13.67], [-8.854, 6.827, -13.74], [-2.243, 1.903, -13.643], [-2.504, 5.061, -13.666], [-7.572, 8.585, -12.511], [-1.006, 3.648, -12.374], [-3.747, 3.285, -12.354], [-7.164, 5.648, -12.421], [-4.063, 6.396, -12.391], [-0.421, 0.942, -12.368], [1.017, 2.56, -10.835], [-5.398, 4.722, -10.643], [-6.007, 7.551, -10.845], [-2.534, 5.126, -10.625], [-8.864, 6.786, -10.7], [-2.223, 1.775, -10.519], [-2.432, 3.429, -9.664], [0.029, 3.464, -9.598], [-3.873, 5.048, -9.31], [-8.998, 8.417, -9.502], [-7.395, 6.91, -9.587], [-2.606, 6.802, -9.564], [-6.155, 8.728, -9.354], [-6.281, 5.164, -9.136], [-7.745, 10.214, -9.412], [-4.977, 6.836, -9.56], [-1.203, 5.251, -9.19], [-1.178, 1.708, -9.059], [-2.493, 3.62, -8.208], [-3.795, 4.4, -8.128], [-8.846, 7.993, -8.198], [-7.516, 7.224, -8.236], [0.003, 3.639, -8.166], [-2.539, 7.106, -8.161], [-6.263, 8.079, -8.149], [-1.245, 4.471, -8.087], [-3.776, 7.982, -8.055], [2.471, 3.572, -8.13], [-5.044, 7.145, -8.185], [-1.258, 0.902, -8.014], [-3.792, 5.322, -6.918], [-0.0, 2.663, -6.946], [-2.512, 2.659, -6.942], [1.25, 1.794, -6.955], [-7.536, 6.242, -6.965], [-2.528, 6.187, -6.938], [-6.28, 8.94, -6.925], [-1.255, 5.347, -6.88], [-6.298, 5.338, -6.877], [-7.558, 9.779, -6.927], [-5.044, 6.205, -6.952], [-1.258, 1.796, -6.844], [-3.783, 4.444, -5.659], [-2.518, 3.569, -5.676], [-7.549, 7.137, -5.696], [-2.527, 7.117, -5.668], [0.007, 3.568, -5.668], [-6.288, 8.02, -5.674], [-8.814, 8.011, -5.686], [-1.254, 4.452, -5.647], [-3.782, 8.014, -5.642], [-5.037, 7.123, -5.679], [2.517, 3.563, -5.666], [1.262, 4.458, -5.625], [-3.78, 5.339, -4.405], [-2.518, 2.67, -4.408], [1.265, 1.78, -4.415], [-2.52, 6.227, -4.405], [-7.552, 6.238, -4.416], [-1.26, 5.34, -4.4], [-5.037, 6.231, -4.41], [-6.296, 5.343, -4.398], [-6.289, 8.905, -4.412], [0.006, 2.669, -4.409], [-7.548, 9.793, -4.411], [-1.256, 1.783, -4.389], [-7.553, 7.121, -3.147], [-6.294, 8.011, -3.147], [-2.518, 7.121, -3.147], [-3.777, 4.451, -3.147], [-5.036, 7.121, -3.147], [-3.777, 8.011, -3.147], [-2.518, 3.561, -3.147], [-1.259, 4.451, -3.147], [-7.553, 10.682, -3.147], [-8.812, 8.011, -3.147], [0.0, 3.561, -3.147], [-1.259, 0.89, -3.147], [-6.294, 8.902, -1.888], [-7.553, 6.231, -1.888], [-3.777, 5.341, -1.888], [-2.518, 6.231, -1.888], [-6.294, 5.341, -1.888], [-5.036, 6.231, -1.888], [-1.259, 5.341, -1.888], [-2.518, 2.67, -1.888], [-8.812, 8.902, -1.888], [-7.553, 9.792, -1.888], [-1.259, 1.78, -1.888], [0.0, 2.67, -1.888], [-7.553, 7.121, -0.629], [-6.294, 8.011, -0.629], [-2.518, 7.121, -0.629], [-3.777, 4.451, -0.629], [-5.036, 7.121, -0.629], [-3.777, 8.011, -0.629], [-2.518, 3.561, -0.629], [-1.259, 4.451, -0.629], [-7.553, 10.682, -0.629], [-8.812, 8.011, -0.629], [0.0, 3.561, -0.629], [1.259, 4.451, -0.629], [-6.294, 8.902, 0.629], [-7.553, 6.231, 0.629], [-3.777, 5.341, 0.629], [-2.518, 6.231, 0.629], [-6.294, 5.341, 0.629], [-5.036, 6.231, 0.629], [-1.259, 5.341, 0.629], [-2.518, 2.67, 0.629], [-8.812, 8.902, 0.629], [-7.553, 9.792, 0.629], [-1.259, 1.78, 0.629], [0.0, 2.67, 0.629], [-7.553, 7.121, 1.888], [-6.294, 8.011, 1.888], [-2.518, 7.121, 1.888], [-3.777, 4.451, 1.888], [-5.036, 7.121, 1.888], [-3.777, 8.011, 1.888], [-2.518, 3.561, 1.888], [-1.259, 4.451, 1.888], [-7.553, 10.682, 1.888], [-8.812, 8.011, 1.888], [0.0, 3.561, 1.888], [1.259, 4.451, 1.888], [-6.294, 8.902, 3.147], [-7.553, 6.231, 3.147], [-3.777, 5.341, 3.147], [-2.518, 6.231, 3.147], [-6.294, 5.341, 3.147], [-5.036, 6.231, 3.147], [-1.259, 5.341, 3.147], [-2.518, 2.67, 3.147], [-8.812, 8.902, 3.147], [-7.553, 9.792, 3.147], [-1.259, 1.78, 3.147], [0.0, 2.67, 3.147], [-1.253, 4.459, 4.403], [-5.038, 7.121, 4.403], [-6.301, 8.004, 4.413], [2.517, 3.557, 4.403], [0.007, 3.566, 4.402], [1.264, 4.456, 4.41], [-7.559, 7.112, 4.406], [-3.771, 4.458, 4.403], [-5.029, 3.567, 4.412], [-8.813, 8.007, 4.413], [-2.512, 3.57, 4.411], [-6.294, 4.449, 4.404], [-1.246, 5.36, 5.651], [-7.564, 9.783, 5.656], [-5.038, 6.234, 5.657], [-6.312, 8.884, 5.679], [-7.564, 6.213, 5.671], [0.006, 2.674, 5.663], [-6.294, 5.332, 5.66], [-3.767, 5.355, 5.663], [-2.508, 2.685, 5.672], [-1.256, 1.788, 5.677], [1.254, 1.77, 5.676], [-2.504, 6.247, 5.675], [-1.241, 4.481, 6.892], [2.506, 3.537, 6.907], [-3.777, 8.003, 6.914], [0.0, 3.562, 6.921], [-5.044, 7.122, 6.912], [-7.591, 7.073, 6.941], [-2.489, 3.594, 6.935], [-8.831, 7.981, 6.938], [-3.736, 4.495, 6.931], [1.254, 4.443, 6.934], [-6.329, 7.967, 6.951], [-5.002, 3.604, 6.944], [-6.302, 5.324, 8.131], [-1.221, 5.394, 8.122], [-5.03, 6.238, 8.132], [-7.579, 9.758, 8.15], [-0.001, 2.659, 8.183], [-3.717, 5.423, 8.185], [-7.621, 6.136, 8.201], [1.237, 1.768, 8.208], [-1.255, 1.807, 8.208], [-2.484, 2.701, 8.212], [-2.457, 6.297, 8.224], [-6.36, 8.824, 8.237], [-1.185, 4.498, 9.302], [2.467, 3.552, 9.334], [-0.005, 3.581, 9.376], [1.248, 4.422, 9.413], [-3.63, 4.558, 9.413], [-7.722, 6.988, 9.438], [-8.881, 7.948, 9.456], [-5.991, 4.665, 9.447], [-2.422, 3.687, 9.451], [-5.358, 6.873, 9.458], [-4.847, 3.721, 9.514], [-6.498, 7.808, 9.528], [-4.423, 7.557, 10.174], [-5.695, 5.758, 10.26], [-1.061, 5.293, 10.36], [-7.619, 9.926, 10.423], [-3.577, 5.323, 10.559], [-7.84, 6.279, 10.617], [-0.072, 3.034, 10.626], [-1.268, 1.202, 10.769], [-8.934, 8.294, 10.827], [-2.363, 3.456, 10.865], [-6.497, 8.026, 10.916], [-4.878, 3.521, 10.931], [1.401, 3.13, 11.854], [-2.113, 5.368, 11.839], [-1.373, 2.526, 12.088], [-7.958, 7.452, 12.142], [-5.093, 8.296, 12.145], [-4.804, 4.995, 12.173], [-0.185, 4.459, 13.609], [-3.524, 6.802, 13.688], [-6.858, 9.301, 13.709], [0.183, 1.285, 13.702], [-6.255, 6.411, 13.736], [-3.293, 3.532, 13.711], [-5.092, 8.164, 15.003], [1.371, 3.138, 14.946], [-2.014, 5.361, 14.923], [-1.392, 2.658, 14.963], [-4.751, 4.994, 15.025], [-8.073, 7.442, 15.02], [0.212, 1.422, 16.579], [-6.884, 9.207, 16.554], [-3.127, 3.742, 16.597], [-0.192, 4.391, 16.579], [-6.409, 6.254, 16.563], [-3.506, 6.776, 16.555], [-8.128, 7.398, 18.352], [-5.181, 8.013, 18.34], [-1.439, 2.601, 18.379], [1.496, 3.205, 18.377], [-4.781, 5.012, 18.35], [-1.873, 5.56, 18.379], [0.244, 1.413, 19.914], [-6.87, 9.172, 19.906], [-3.136, 3.782, 19.9], [-0.183, 4.38, 19.912], [-6.44, 6.231, 19.896], [-3.528, 6.809, 19.894], [-8.133, 7.382, 21.236], [-5.191, 8.004, 21.226], [-1.445, 2.598, 21.214], [1.502, 3.198, 21.233], [-4.775, 5.029, 21.21], [-1.874, 5.573, 21.202], [0.236, 1.43, 22.772], [-6.884, 9.158, 22.796], [-3.114, 3.806, 22.737], [-0.2, 4.386, 22.74], [-6.451, 6.204, 22.773], [-3.506, 6.801, 22.741], [-8.148, 7.375, 24.579], [-5.168, 7.961, 24.567], [-1.488, 2.597, 24.536], [1.466, 3.24, 24.558], [-4.73, 5.023, 24.53], [-1.851, 5.594, 24.556]]}}], "run_times": ["structure search with the learned potential PET-MAD, 3 runs (221 to 276 atoms): 1,467 to 1,954 s each on 16 vCPUs (AMD EPYC).", "r²SCAN relaxation in our DFT code (276 atoms): 1,563 s on 16 vCPUs (Intel Xeon).", "r²SCAN single point in our DFT code (276 atoms): 3,603 s on 16 vCPUs (Intel Xeon)."]}